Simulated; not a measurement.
{"formula": "CaTa4O11", "space_group": "P6_322", "property": "relaxed structure and ground state", "method": {"name": "vdW-DF2", "program": "VASP 6.6.1", "in_general": "The crystal is relaxed with density functional theory in VASP, a plane-wave PAW code, using vdW-DF2, a nonlocal van der Waals functional, with spin. DFT starts from a learned potential's guess (PET-MAD or PET-OMat) where that lies near the starting structure, and from the starting structure too where the guess goes far. A few collinear magnetic orders are tried wherever a moment survives, and the relaxation keeps the starting symmetry unless such an order lowers it. All this is at 0 K, for perfectly ordered crystals, without zero-point energy, spin–orbit coupling or a Hubbard U. VASP gives the energies, forces and stresses, and our own optimiser moves the atoms and the cell, with the stress corrected for the finite cutoff."}, "values": {"volume_Å3_per_atom": 13.73, "density_g_per_cm3": 7.1, "formation_energy_eV_per_atom": -3.294, "band_gap_eV": 3.49, "least_direct_gap_eV": 3.54, "magnetic_order": "none"}, "structure": {"cell": {"a": 6.371, "c": 12.499}, "sites": [["Ca", "2c", "1/3", "2/3", 0.25], ["Ta", "2d", "1/3", "2/3", 0.75], ["Ta", "6g", 0.6453, 0, 0], ["O", "4f", "1/3", "2/3", 0.0328], ["O", "6g", 0.243, 0, 0], ["O", "12i", 0.0544, 0.4324, 0.6561]], "relaxed_in": "vdW-DF2", "starting_structure": "a measured one from the Crystallography Open Database", "before_relaxation": {"space_group": "P6_322", "cell": {"a": 6.217, "c": 12.271}, "sites": [["Ca", "2c", "1/3", "2/3", 0.25], ["Ta", "2d", "1/3", "2/3", 0.75], ["Ta", "6g", 0.6411, 0, 0], ["O", "4f", "1/3", "2/3", 0.038], ["O", "6g", 0.25, 0, 0], ["O", "12i", 0.059, 0.43, 0.656]]}}, "measured": ["Measured at an unlisted temperature: a = 6.217 Å and c = 12.271 Å (Isobe et al., Acta Crystallographica B 31, 908, 1975; COD 2106525). The relaxed volume is 7.0% larger. In the measured cell, the relaxed fractional coordinates put every atom within 0.07 Å of its measured place."], "notes_on_the_results": {"notes": ["Relaxed CaTa₄O₁₁: space group P6_322, 32 atoms in the primitive cell, 13.73 Å³ per atom, 7.10 g/cm³", "Neighbours: Ca has 8 O (6 at 2.51 and 2 at 2.72 Å). Ta1 has 6 O at 2.03 Å [TaO₆ octahedron, angles 81 to 101°]. Ta2 has 7 O (4 at 2.00, 2 at 2.10 and 1 at 2.56 Å) [distorted TaO₇ pentagonal bipyramid]. O1 has 3 Ta at 2.10 Å and 1 Ca at 2.72 Å. O2 has 3 Ta (2 at 2.00 and 1 at 2.56 Å, the nearest two 156° apart). O3 has 2 Ta at 2.00 and 2.03 Å (137° apart) and 1 Ca at 2.51 Å. The shortest Ta–Ta distance is 3.57 Å and Ca–Ta 3.68 Å.", "Formation energy: −3.294 eV per atom, from fcc Ca (space group Fm-3m), bcc Ta (space group Im-3m) and O₂ molecules.", "Magnetism: no moments survive from a start with parallel spins.", "Band gap (vdW-DF2): 3.49 eV, indirect, from A to a point near k = (0.33, 0.33, 0.25). The least direct gap is 3.54 eV, at a point near k = (0.14, 0, 0.17). Here k is in the reciprocal axes of the conventional cell."]}, "run_times": {"this_calculation": ["The learned potential PET-MAD, first guess at the structure, which DFT may not use (32 atoms): 18 s on 4 vCPUs (AMD EPYC).", "VASP, vdW-DF2 single point, 2 runs (32 atoms): 2.1 min (18 k-points, spin-polarised, light settings) and 2.9 min (75 k-points) on 32 vCPUs (Intel Xeon).", "The learned potential PET-OMat, finite-difference Hessian to precondition DFT's relaxation (32 atoms): 10 s on 4 vCPUs (Intel Xeon).", "VASP, vdW-DF2 relaxation (32 atoms, 18 k-points, 5 steps): 8.5 min on 32 vCPUs (Intel Xeon).", "VASP, vdW-DF2 single point with band energies (32 atoms, 32 k-points, bands at 82 k-points): 13 min on 32 vCPUs (Intel Xeon).", "Together these used 14 vCPU-hours."]}}